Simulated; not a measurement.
{"property": "binding energies and charge levels of a defect pair", "host": "zinc-blende AlAs", "formula": "AlAs", "space_group": "F-43m", "defect": "Te on a site of As next to a vacancy of Al", "symbol": "Te_As–v_Al", "method": "The defects' values and the gaps are calculated by DFT, and not measured. The main ones are the hybrid HSE06's, with r²SCAN's beside them where those were obtained. The program is the DFT code (and for some runs version 0.2.0), a plane-wave PAW code, at 420 eV, with one mean-value k-point in each supercell. In every functional the cell is held at r²SCAN's lattice, and the host's sites and the distances between them are r²SCAN's. At each charge r²SCAN relaxed many starts in the small cell (sites, bonds made or broken, spins and random moves), and the best of those in the main cell. HSE06 then relaxed the best few at the charges that might be stable, with further starts where a carrier might settle on one atom. In the main cell the lowest states' energies add r²SCAN's change from that k-point to a 2×2×2 mesh. Charged cells have Kumagai and Oba's correction (Phys. Rev. B 89, 195205), by our own code, with the static permittivity. Band edges are the perfect crystal's in the same functional, a hybrid's from a coarse mesh plus r²SCAN's change to a fine one, and they aren't shifted to the measured gap. As a check of the size, r²SCAN's lowest structures were relaxed again in the large cell. There is no spin–orbit coupling, dispersion term or vibrational energy. Each run's spin is collinear and fixed. Open shells with no net spin were tried only on dangling bonds in a covalent crystal, or where some moments had turned over by themselves. Holes on separate anions were mostly tried only with parallel spins, so their net spin is undecided.", "known_error": "Against 60 measured levels of pairs, most of them in Si and none a deep one in an oxide, this method's HSE06 missed by 0.09 eV on average and by at most 0.42, so close levels or spins may be in the wrong order, and 14 of the 60 came out metastable or at or beyond a band's edge. Against 18 measured binding energies HSE06 missed by 0.21 eV on average and by at most 0.74, nearly always binding too strongly. Other functionals' values weren't checked against measurements. Levels in wide-gap oxides and nitrides are probably less sure, since they move with the share of exact exchange. The large cell moved about 95% of r²SCAN's levels and bindings by 0.09 eV or less, though it tends to move a layered host's further. Searching 61 defects again, with three times the random moves, found a lower state in HSE06 for 5 of them, by 0.2 to 0.5 eV, and at 7 of 183 stable charges.", "definitions": "The two parts are nearest neighbours of their kinds of site, and an interstitial lies beside its partner or on an atom beside it. A binding energy is the separate parts' energy less the pair's, so it's positive where they attract. At a fixed charge the parts share it in the cheapest way that their counted states allow, which may leave a hole (h⁺) or an electron (e⁻) to the crystal. At a given Fermi level each has its own stable charge, and electrons come and go at that level. A neutral defect is the lowest of its neutral state and its charged ones with their carriers given to the crystal, at the band's edge or self-trapped. Each charge has the lowest sites, shape and spin that were found for it, so a level may join states on unlike sites. Levels are thermodynamic. Stable charges, structures and unlabelled values are HSE06's. A level at or just beyond an edge is of a localised state, and may lie inside the real gap, above all where HSE06's is too narrow. Another functional's values are for the same charges, from its own valence band, and may lie outside its own gap. They're left out where no such state was obtained in it, or its lowest isn't counted. A state isn't counted if a carrier has over 30% of its weight spread on the far half of the atoms, so shallow, hydrogen-like levels are missing, and such a donor or acceptor shows as charged across the gap. Nor is one in which the host breaks down at an extreme charge, by joining its anions with more holes than the parts bring or by further atoms leaving their sites, though most that have a milder charge's shape do count, as do most pairs with v_O at +2. Such states weren't searched in full. A state's energy is its cell's less the perfect cell's, with its electrons exchanged at the valence band's top and no reservoir for its atoms. Its nearest atoms are in Å from its middle. An atom's moment is the spin in its share of the cell, which can be a neighbour's dangling bond's. A small v is a vacancy.", "notes_with_values_in_HSE06_unless_they_name_another_method": ["Some of these results are doubtful; see the notes after them."], "band_gap_eV": {"HSE06": 2.09, "r2SCAN": 1.82}, "binding_energies": {"at_fixed_charge": [{"reaction": "Te_As(+1) + v_Al(0) → Te_As–v_Al(+1)", "binding_eV": {"HSE06": 0.73, "r2SCAN": 0.73, "r2SCAN_in_the_large_cell": 0.73}}, {"reaction": "Te_As(+1) + v_Al(-1) → Te_As–v_Al(0)", "binding_eV": {"HSE06": 1.16, "r2SCAN": 1.19, "r2SCAN_in_the_large_cell": 1.18}}, {"reaction": "Te_As(+1) + v_Al(-2) → Te_As–v_Al(-1)", "binding_eV": {"HSE06": 1.47, "r2SCAN": 1.49, "r2SCAN_in_the_large_cell": 1.47}}, {"reaction": "Te_As(+1) + v_Al(-3) → Te_As–v_Al(-2)", "binding_eV": {"HSE06": 1.78, "r2SCAN": 1.79, "r2SCAN_in_the_large_cell": 1.76}}], "by_fermi_level_in_HSE06": [{"fermi_level": "the valence band's top", "reaction": "Te_As(+1) + v_Al(+1) + e⁻ → Te_As–v_Al(+1)", "binding_eV": {"HSE06": 0.65}}, {"fermi_level": "mid-gap", "reaction": "Te_As(+1) + v_Al(-1) + e⁻ → Te_As–v_Al(-1)", "binding_eV": {"HSE06": 1.47}}, {"fermi_level": "the conduction band's bottom", "reaction": "Te_As(+1) + v_Al(-3) → Te_As–v_Al(-2)", "binding_eV": {"HSE06": 1.78}}], "between_neutral_defects_in_HSE06": {"binding_eV": {"HSE06": 2.51}, "with_their_carriers_in_the_crystal": ["Te_As(+1)"]}, "further_apart_in_r2SCAN": {"charge": -2, "about": "Some pairings beyond nearest neighbours, on the nearest pair's kinds of site, each relaxed once at its spin, with no search. A negative energy means that it's bound more strongly.", "pairings": [{"sites_apart_Å": 4.71, "energy_above_the_nearest_pair_eV": {"r2SCAN": 0.82}}]}}, "stable_charges_in_HSE06": [1, 0, -1, -2], "charge_transition_levels": [{"transition": "(+1/0)", "above_valence_band_eV": {"HSE06": 0.31, "r2SCAN": 0.12, "r2SCAN_in_the_large_cell": 0.12}, "below_conduction_band_in_HSE06_eV": 1.78}, {"transition": "(0/-1)", "above_valence_band_eV": {"HSE06": 0.74, "r2SCAN": 0.57, "r2SCAN_in_the_large_cell": 0.58}, "below_conduction_band_in_HSE06_eV": 1.35}, {"transition": "(-1/-2)", "above_valence_band_eV": {"HSE06": 1.07, "r2SCAN": 0.9, "r2SCAN_in_the_large_cell": 0.9}, "below_conduction_band_in_HSE06_eV": 1.02}], "parts_alone": {"Te_As": {"stable_charges_in_HSE06": [1], "charge_transition_levels": []}, "v_Al": {"stable_charges_in_HSE06": [1, 0, -1, -2, -3], "charge_transition_levels": [{"transition": "(+1/0)", "above_valence_band_eV": {"HSE06": 0.08, "r2SCAN": -0.07}, "below_conduction_band_in_HSE06_eV": 2.01}, {"transition": "(0/-1)", "above_valence_band_eV": {"HSE06": 0.74, "r2SCAN": 0.57, "r2SCAN_in_the_large_cell": 0.56}, "below_conduction_band_in_HSE06_eV": 1.35}, {"transition": "(-1/-2)", "above_valence_band_eV": {"HSE06": 1.05, "r2SCAN": 0.87, "r2SCAN_in_the_large_cell": 0.88}, "below_conduction_band_in_HSE06_eV": 1.04}, {"transition": "(-2/-3)", "above_valence_band_eV": {"HSE06": 1.38, "r2SCAN": 1.2, "r2SCAN_in_the_large_cell": 1.19}, "below_conduction_band_in_HSE06_eV": 0.72}]}}, "states": [{"method": "HSE06", "charge": 4, "stable_for_fermi_levels_eV": null, "net_spin_μB": 0, "structure": "One Te lies 0.40 Å from a 4-fold site of As, with 3 Al at 2.70 Å. A 4-fold site of Al is empty, 2.06 Å from the Te.", "energy_eV": {"HSE06": -1584.075}, "of_which_Kumagai_Oba_correction_eV": 1.352}, {"method": "HSE06, with r²SCAN's change to the finer mesh in its energy", "charge": 2, "stable_for_fermi_levels_eV": null, "net_spin_μB": 0, "structure": "One Te lies on a 4-fold site of As, with 3 Al at 2.66 Å. A 4-fold site of Al is empty, 2.17 Å from the Te.", "energy_eV": {"HSE06": -1585.195}, "of_which_Kumagai_Oba_correction_eV": 0.313}, {"method": "HSE06, with r²SCAN's change to the finer mesh in its energy", "charge": 1, "stable_for_fermi_levels_eV": [0.0, 0.31], "net_spin_μB": 1, "structure": "One Te lies 0.33 Å from a 4-fold site of As, with 3 Al at 2.66 to 2.67 Å. A 4-fold site of Al is empty, 2.13 Å from the Te. Its largest moments, in μB, are 0.67 on As, 0.67 on As and -0.65 on As. With opposed moments it may be a broken-symmetry stand-in, in which case the true spin state and the gaps to other spins may differ.", "energy_eV": {"HSE06": -1585.842}, "of_which_Kumagai_Oba_correction_eV": 0.086, "nearest_atoms": ["Te -0.61 0.62 -0.62", "As -0.89 -2.14 2.14", "As 2.12 0.90 2.14", "As 2.12 -2.14 -0.90", "Al 0.66 2.27 -2.27", "Al -2.27 -0.67 -2.27", "Al -2.27 2.27 0.67"], "next_state_found": {"method": "HSE06, with r²SCAN's change to the finer mesh in its energy", "higher_by_eV": {"HSE06": 0.02}, "net_spin_μB": 3, "structure": "One Te lies 0.36 Å from a 4-fold site of As, with 3 Al at 2.68 Å. A 4-fold site of Al is empty, 2.10 Å from the Te. Its largest moments, in μB, are 0.70 on As, 0.70 on As, 0.70 on As and 0.10 on Te."}}, {"method": "HSE06, with r²SCAN's change to the finer mesh in its energy", "charge": 0, "stable_for_fermi_levels_eV": [0.31, 0.74], "net_spin_μB": 2, "structure": "One Te lies on a 4-fold site of As, with 3 Al at 2.63 to 2.65 Å. A 4-fold site of Al is empty, 2.21 Å from the Te. Its largest moments, in μB, are 0.64 on As, 0.64 on As and 0.11 on As.", "energy_eV": {"HSE06": -1585.535}, "of_which_Kumagai_Oba_correction_eV": 0, "nearest_atoms": ["Te 0.65 0.62 0.65", "As -1.96 0.61 -1.96", "As 0.82 -2.09 -2.14", "As -2.14 -2.09 0.82", "Al 2.27 -0.66 2.27", "Al 2.23 2.27 -0.69", "Al -0.69 2.27 2.23"], "next_state_found": {"method": "HSE06, with r²SCAN's change to the finer mesh in its energy", "higher_by_eV": {"HSE06": 0.03}, "net_spin_μB": 2, "structure": "One Te lies on a 4-fold site of As, with 3 Al at 2.63 to 2.65 Å. A 4-fold site of Al is empty, 2.23 Å from the Te. Its largest moments, in μB, are 0.60 on As, 0.39 on As and 0.37 on As."}}, {"method": "HSE06, with r²SCAN's change to the finer mesh in its energy", "charge": -1, "stable_for_fermi_levels_eV": [0.74, 1.07], "net_spin_μB": 1, "structure": "One Te lies on a 4-fold site of As, with 3 Al at 2.63 to 2.65 Å. A 4-fold site of Al is empty, 2.22 Å from the Te. Its largest moments, in μB, are 0.64 on As.", "energy_eV": {"HSE06": -1584.796}, "of_which_Kumagai_Oba_correction_eV": 0.13, "nearest_atoms": ["Te -0.65 0.63 -0.63", "As 1.92 0.64 1.96", "As 1.92 -1.96 -0.64", "As -0.81 -2.11 2.12", "Al -2.23 -0.68 -2.28", "Al -2.23 2.28 0.68", "Al 0.70 2.24 -2.24"], "next_state_found": {"method": "HSE06, with r²SCAN's change to the finer mesh in its energy", "higher_by_eV": {"HSE06": 0.06}, "net_spin_μB": 1, "structure": "One Te lies on a 4-fold site of As, with 3 Al at 2.63 Å. A 4-fold site of Al is empty, 2.23 Å from the Te. Its largest moments, in μB, are 0.34 on As and 0.31 on As."}}, {"method": "HSE06, with r²SCAN's change to the finer mesh in its energy", "charge": -2, "stable_for_fermi_levels_eV": [1.07, 2.09], "net_spin_μB": 0, "structure": "One Te lies on a 4-fold site of As, with 3 Al at 2.63 Å. A 4-fold site of Al is empty, 2.21 Å from the Te.", "energy_eV": {"HSE06": -1583.728}, "of_which_Kumagai_Oba_correction_eV": 0.475, "nearest_atoms": ["Te -0.64 0.64 -0.64", "As 1.94 -1.94 -0.67", "As -0.67 -1.94 1.94", "As 1.94 0.67 1.94", "Al -2.24 -0.69 -2.24", "Al -2.24 2.24 0.69", "Al 0.69 2.24 -2.24"]}], "search": {"charges_tried": [-4, -3, -2, -1, 0, 1, 2, 3, 4], "r2SCAN_relaxations_in_the_small_cell": 380, "r2SCAN_relaxations_in_the_main_cell": 90, "HSE06_relaxations": 15}, "host_crystal": {"lattice": "relaxed in r²SCAN", "primitive_cell_Å": ["2.8390 -2.8390 0.0000", "-2.8390 0.0000 -2.8389", "2.8390 2.8390 0.0000"], "atoms_Å": ["Al 0.0000 0.0000 0.0000", "As 1.4195 -1.4195 -1.4195"], "static_permittivity_in_r2SCAN_xx_yy_zz": [10.2, 10.2, 10.2], "supercells": {"small": {"atoms": 64, "nearest_image_Å": 11.4}, "main": {"atoms": 216, "nearest_image_Å": 17.0, "matrix": [[-3, -6, -3], [-3, 0, 3], [-3, 0, -3]], "k_point": [0.23, -0.23, -0.25]}, "large": {"atoms": 512, "nearest_image_Å": 22.7}}}, "notes_on_the_results": {"notes_with_values_in_HSE06_unless_they_name_another_method": ["Te_As–v_Al(+1) has another spin within 0.1 eV, so its spin is undecided.", "Te_As–v_Al(0) has another spin within 0.1 eV, so its spin is undecided.", "v_Al(+1) is metastable: in r²SCAN the same atoms are 0.49 eV lower as another defect, which isn't counted and wasn't itself searched. There: One As lies on a 4-fold site of Al, with 3 As at 2.49 Å. A 4-fold site of As is empty, 2.35 Å from the As.", "v_Al(+1) has another spin within 0.1 eV, so its spin is undecided.", "v_Al(0) has another spin within 0.1 eV, so its spin is undecided.", "v_Al(-1) has another spin within 0.1 eV, so its spin is undecided.", "In r²SCAN, at some Fermi levels, the atoms of v_Al are lower as another defect of charge +3, which isn't counted. There: One As lies on a 4-fold site of Al, with 3 As at 2.49 Å. A 4-fold site of As is empty, 2.28 Å from the As."]}, "run_times": ["search of many r²SCAN relaxations, four at a time, in the small cell, 14 runs (63 to 64 atoms): 836 to 2,735 s each on 16 vCPUs (AMD EPYC, Intel Xeon).", "r²SCAN relaxation, in the main cell, 92 runs: 5 to 97 s each on one H100.", "HSE06 band edges, in the primitive cell (2 atoms): 7 s on 32 vCPUs (AMD EPYC).", "r²SCAN band edges, in the primitive cell, 2 runs (2 atoms): 5 to 24 s each on 32 vCPUs (AMD EPYC).", "HSE06 relaxation, in the main cell, 16 runs: 11 to 126 s each on one H100.", "r²SCAN single point, in the main cell on 2×2×2 k-points, 22 runs: 8 to 17 s each on one H100.", "r²SCAN single point, in the main cell, 10 runs: 4 to 7 s each on one H100.", "r²SCAN relaxation, in the large cell, 5 runs: 11 to 28 s each on one H100."]}